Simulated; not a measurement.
{"formula": "Rb3Y3HfS8", "space_group": "R-3m", "property": "effective masses", "method": {"name": "r²SCAN+rVV10 without spin–orbit coupling or phonons, as the bare bands' conductivity masses, averaged over each edge's carriers at 300 K", "program": "The DFT code and BoltzTraP2 26.3.1", "known_error": "In our tests against HSE06 with spin–orbit coupling, r²SCAN's mean masses were 8% off for the electrons of 12 semiconductors and 13% off for the holes of nine, which were mostly too light."}, "notes": ["A carrier's mass is the harmonic mean over directions.", "The distance to the next band is the least at one k-point, among the states within 0.1 eV of the edge.", "Spin–orbit coupling splits a degenerate valence top, and can make the holes' density-of-states mass lighter.", "The remaining notes are on the crystal's structure and ground state.", "The gap in r²SCAN+rVV10 is typically 20 to 30% too narrow, by our tests."], "values": {"electron_mass_mₑ": 0.65, "electron_masses_by_direction_mₑ": {"in the ab plane": 0.52, "along c": 1.3}, "electron_density_of_states_mass_mₑ": 0.66, "effective_density_of_conduction_states_at_300_K_per_cm3": 1.4e+19, "conduction_bottom_at": "Γ", "distance_to_the_next_conduction_band_eV": 0.26, "hole_mass_mₑ": 0.9, "hole_masses_by_direction_mₑ": {"in the ab plane": 0.61, "along c": 11}, "hole_density_of_states_mass_mₑ": 2.1, "effective_density_of_valence_states_at_300_K_per_cm3": 7.7e+19, "valence_top_at": "Γ", "distance_to_the_next_valence_band_eV": 0.0}, "structure": {"cell": {"a": 7.887, "c": 23.224}, "sites": [["Rb", "9d", 0.5, 0, 0.5], ["Y", "9e", 0.5, 0, 0], ["Hf", "3a", 0, 0, 0], ["S", "6c", 0, 0, 0.269], ["S", "18h", 0.1572, 0.8428, 0.0618]], "relaxed_in": "r²SCAN+rVV10", "starting_structure": "a calculated one from the Alexandria database"}, "ground_state": {"method": "r²SCAN+rVV10", "program": "dft", "energy_above_hull_meV_per_atom": 3, "magnetic_order": "none"}, "notes_on_the_results": {"notes": ["Two bands meet at the valence top, to within 5 meV."]}, "run_times": {"this_property": ["r²SCAN+rVV10 single point with band energies, 5 runs (15 atoms, 25 k-points): from 5 s (bands at 24 k-points) to 40 s (bands at 320 k-points) on 16 vCPUs, summing to 98 s.", "BoltzTraP2, band interpolation and Boltzmann transport (15 atoms, 6 bands, 190 irreducible k-points): 4 s on 4 vCPUs (Intel Xeon).", "Together these used 26 vCPU-minutes."]}}